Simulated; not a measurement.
{"series": "A molecule breaks one of its bonds on a bare surface (the surface: bare Al(111))", "what_changes": "the etchant", "about": "These values are gathered from the members' own records, and the series may have further members that aren't given here. A pair of members is compared in the methods that have both. The methods disagree on it if two put it in opposite orders, each by more than any stated margin, and it's otherwise too close to tell if one is within that margin. Signs are counted likewise. A percentage is null where the mean size is within the margin. Agreement between methods doesn't show that they're right.", "quantities": [{"quantity": "the barrier from the lowest earlier minimum on the surface to the saddle, in eV", "methods_and_checks": ["Plane-wave PAW DFT on slabs in the DFT code, with no zero-point terms. A learned potential proposed the structures, r²SCAN+rVV10 converged them, and any other method is a single point on those. This sort of step hasn't been checked against measurements. Where 17 saddles from the same search were set against experiments, mostly for small molecules on silicon and metals, r²SCAN+rVV10's energy from the gas was off by 0.38 eV on average (70% of their mean size), and too low in 16. In a related check of 14 measured bonds of H, O, Cl and I atoms to metals, r²SCAN+rVV10 overbound by a mean 12% (28% in the four with a halogen), where RPBE erred by 5%. RPBE has no dispersion term, so can put a state that dispersion binds, as it does a large adsorbed molecule, far too high. The methods' agreement is therefore also counted without it."], "members": [{"member": "CCl₄", "note": "Its own record lists a doubt. Its path leads to CCl₃ (near the surface, with no covalent bond to it) + Cl (on 1 Al), in a form 1.56 eV above the lowest product found in r²SCAN+rVV10. The barrier to that one wasn't calculated.", "r²SCAN+rVV10": 0.08, "rev-vdW-DF2": 0.03, "RPBE": 0.15}, {"member": "CF₄", "note": "Its own record lists a doubt.", "r²SCAN+rVV10": 1.25, "rev-vdW-DF2": 1.08, "RPBE": 1.24}, {"member": "CH₃Cl", "r²SCAN+rVV10": 0.64, "rev-vdW-DF2": 0.6, "RPBE": 0.69}, {"member": "CH₃F", "r²SCAN+rVV10": 0.61, "rev-vdW-DF2": 0.55, "RPBE": 0.69}, {"member": "ClF₃", "note": "A path with no barrier was found."}, {"member": "Cl₂", "note": "A path with no barrier was found."}, {"member": "HBr", "r²SCAN+rVV10": 0.11, "rev-vdW-DF2": 0.09, "RPBE": 0.23}, {"member": "HCl", "r²SCAN+rVV10": 0.24, "rev-vdW-DF2": 0.21, "RPBE": 0.38}, {"member": "HF", "r²SCAN+rVV10": 0.23, "rev-vdW-DF2": 0.24, "RPBE": 0.45}, {"member": "NF₃", "r²SCAN+rVV10": 0.14, "rev-vdW-DF2": 0.03, "RPBE": 0.09}, {"member": "SF₆", "note": "Its own record lists a doubt. Its path leads to 3 F (each on 1 Al) + SF₃ (near the surface, with no covalent bond to it), in a form 0.65 eV above the lowest product found in r²SCAN+rVV10. The barrier to that one wasn't calculated.", "r²SCAN+rVV10": 0.31, "rev-vdW-DF2": -0.01, "RPBE": 0.13}, {"member": "XeF₂", "note": "A path with no barrier was found."}], "agreement": {"margin": 0.03, "all methods but RPBE": {"on_each_member's_sign": {"agree": 6, "disagree": 0, "too_close_to_tell": 3}, "on_each_pair's_order": {"agree": 26, "disagree": 5, "too_close_to_tell": 5}}, "all methods": {"on_each_member's_sign": {"agree": 6, "disagree": 0, "too_close_to_tell": 3}, "on_each_pair's_order": {"agree": 26, "disagree": 6, "too_close_to_tell": 4}}, "rev-vdW-DF2 against r²SCAN+rVV10": {"on_each_member's_sign": {"agree": 6, "disagree": 0, "too_close_to_tell": 3}, "on_each_pair's_order": {"agree": 26, "disagree": 5, "too_close_to_tell": 5}, "mean_difference": -0.0878, "mean_absolute_difference_as_percent_of_the_mean_size": 22.4, "mean_absolute_difference_in_changes_between_members_as_percent_of_their_mean_size": 26.7}, "RPBE against r²SCAN+rVV10": {"on_each_member's_sign": {"agree": 9, "disagree": 0}, "on_each_pair's_order": {"agree": 27, "disagree": 4, "too_close_to_tell": 5}, "mean_difference": 0.0489, "mean_absolute_difference_as_percent_of_the_mean_size": 25.5, "mean_absolute_difference_in_changes_between_members_as_percent_of_their_mean_size": 33.7}}}, {"quantity": "the largest rise on the whole way from the reactants to the products, any desorption included, in eV", "methods_and_checks": ["Plane-wave PAW DFT on slabs in the DFT code, with no zero-point terms. A learned potential proposed the structures, r²SCAN+rVV10 converged them, and any other method is a single point on those. This sort of step hasn't been checked against measurements. Where 17 saddles from the same search were set against experiments, mostly for small molecules on silicon and metals, r²SCAN+rVV10's energy from the gas was off by 0.38 eV on average (70% of their mean size), and too low in 16. In a related check of 14 measured bonds of H, O, Cl and I atoms to metals, r²SCAN+rVV10 overbound by a mean 12% (28% in the four with a halogen), where RPBE erred by 5%. RPBE has no dispersion term, so can put a state that dispersion binds, as it does a large adsorbed molecule, far too high. The methods' agreement is therefore also counted without it."], "members": [{"member": "CCl₄", "note": "Its own record lists a doubt. Its path leads to CCl₃ (near the surface, with no covalent bond to it) + Cl (on 1 Al), in a form 1.56 eV above the lowest product found in r²SCAN+rVV10. The barrier to that one wasn't calculated.", "r²SCAN+rVV10": 0.08, "rev-vdW-DF2": 0.03, "RPBE": 0.33}, {"member": "CF₄", "note": "Its own record lists a doubt.", "r²SCAN+rVV10": 1.25, "rev-vdW-DF2": 1.08, "RPBE": 1.31}, {"member": "CH₃Cl", "r²SCAN+rVV10": 0.64, "rev-vdW-DF2": 0.6, "RPBE": 0.78}, {"member": "CH₃F", "r²SCAN+rVV10": 0.61, "rev-vdW-DF2": 0.55, "RPBE": 0.77}, {"member": "ClF₃", "note": "No saddle was found. Its own record lists a doubt. Its path starts with one bond already parted, for which no saddle was located.", "r²SCAN+rVV10": 0.0}, {"member": "Cl₂", "note": "No saddle was found.", "r²SCAN+rVV10": 0.0}, {"member": "HBr", "r²SCAN+rVV10": 0.11, "rev-vdW-DF2": 0.09, "RPBE": 0.23}, {"member": "HCl", "r²SCAN+rVV10": 0.24, "rev-vdW-DF2": 0.21, "RPBE": 0.38}, {"member": "HF", "r²SCAN+rVV10": 0.23, "rev-vdW-DF2": 0.24, "RPBE": 0.45}, {"member": "NF₃", "r²SCAN+rVV10": 0.14, "rev-vdW-DF2": 0.03, "RPBE": 0.14}, {"member": "SF₆", "note": "Its own record lists a doubt. Its path leads to 3 F (each on 1 Al) + SF₃ (near the surface, with no covalent bond to it), in a form 0.65 eV above the lowest product found in r²SCAN+rVV10. The barrier to that one wasn't calculated.", "r²SCAN+rVV10": 0.31, "rev-vdW-DF2": 0.0, "RPBE": 0.2}, {"member": "XeF₂", "note": "No saddle was found.", "r²SCAN+rVV10": 0.0}], "agreement": {"margin": 0.03, "all methods but RPBE": {"on_each_member's_sign": {"agree": 6, "disagree": 0, "too_close_to_tell": 3}, "on_each_pair's_order": {"agree": 26, "disagree": 3, "too_close_to_tell": 7}}, "all methods": {"on_each_member's_sign": {"agree": 6, "disagree": 0, "too_close_to_tell": 3}, "on_each_pair's_order": {"agree": 26, "disagree": 6, "too_close_to_tell": 4}}, "rev-vdW-DF2 against r²SCAN+rVV10": {"on_each_member's_sign": {"agree": 6, "disagree": 0, "too_close_to_tell": 3}, "on_each_pair's_order": {"agree": 26, "disagree": 3, "too_close_to_tell": 7}, "mean_difference": -0.0867, "mean_absolute_difference_as_percent_of_the_mean_size": 22.2, "mean_absolute_difference_in_changes_between_members_as_percent_of_their_mean_size": 26.2}, "RPBE against r²SCAN+rVV10": {"on_each_member's_sign": {"agree": 9, "disagree": 0}, "on_each_pair's_order": {"agree": 27, "disagree": 4, "too_close_to_tell": 5}, "mean_difference": 0.109, "mean_absolute_difference_as_percent_of_the_mean_size": 33.2, "mean_absolute_difference_in_changes_between_members_as_percent_of_their_mean_size": 31.8}}}, {"quantity": "the saddle's energy from the gas, in eV", "methods_and_checks": ["Plane-wave PAW DFT on slabs in the DFT code, with no zero-point terms. A learned potential proposed the structures, r²SCAN+rVV10 converged them, and any other method is a single point on those. This sort of step hasn't been checked against measurements. Where 17 saddles from the same search were set against experiments, mostly for small molecules on silicon and metals, r²SCAN+rVV10's energy from the gas was off by 0.38 eV on average (70% of their mean size), and too low in 16. In a related check of 14 measured bonds of H, O, Cl and I atoms to metals, r²SCAN+rVV10 overbound by a mean 12% (28% in the four with a halogen), where RPBE erred by 5%. RPBE has no dispersion term, so can put a state that dispersion binds, as it does a large adsorbed molecule, far too high. The methods' agreement is therefore also counted without it."], "members": [{"member": "CCl₄", "note": "Its own record lists a doubt. Its path leads to CCl₃ (near the surface, with no covalent bond to it) + Cl (on 1 Al), in a form 1.56 eV above the lowest product found in r²SCAN+rVV10. The barrier to that one wasn't calculated.", "r²SCAN+rVV10": -0.29, "rev-vdW-DF2": -0.34, "RPBE": 0.33}, {"member": "CF₄", "note": "Its own record lists a doubt.", "r²SCAN+rVV10": 1.1, "rev-vdW-DF2": 0.94, "RPBE": 1.31}, {"member": "CH₃Cl", "r²SCAN+rVV10": 0.38, "rev-vdW-DF2": 0.34, "RPBE": 0.78}, {"member": "CH₃F", "r²SCAN+rVV10": 0.41, "rev-vdW-DF2": 0.37, "RPBE": 0.77}, {"member": "ClF₃", "note": "A path with no barrier was found."}, {"member": "Cl₂", "note": "A path with no barrier was found."}, {"member": "HBr", "r²SCAN+rVV10": -0.11, "rev-vdW-DF2": -0.14, "RPBE": 0.22}, {"member": "HCl", "r²SCAN+rVV10": 0.06, "rev-vdW-DF2": 0.02, "RPBE": 0.39}, {"member": "HF", "r²SCAN+rVV10": 0.07, "rev-vdW-DF2": 0.09, "RPBE": 0.4}, {"member": "NF₃", "r²SCAN+rVV10": 0.01, "rev-vdW-DF2": -0.08, "RPBE": 0.14}, {"member": "SF₆", "note": "Its own record lists a doubt. Its path leads to 3 F (each on 1 Al) + SF₃ (near the surface, with no covalent bond to it), in a form 0.65 eV above the lowest product found in r²SCAN+rVV10. The barrier to that one wasn't calculated.", "r²SCAN+rVV10": 0.12, "rev-vdW-DF2": -0.2, "RPBE": 0.2}, {"member": "XeF₂", "note": "A path with no barrier was found."}], "agreement": {"margin": 0.03, "all methods but RPBE": {"on_each_member's_sign": {"agree": 6, "disagree": 1, "too_close_to_tell": 2}, "on_each_pair's_order": {"agree": 30, "disagree": 4, "too_close_to_tell": 2}}, "all methods": {"on_each_member's_sign": {"agree": 4, "disagree": 4, "too_close_to_tell": 1}, "on_each_pair's_order": {"agree": 26, "disagree": 8, "too_close_to_tell": 2}}, "rev-vdW-DF2 against r²SCAN+rVV10": {"on_each_member's_sign": {"agree": 6, "disagree": 1, "too_close_to_tell": 2}, "on_each_pair's_order": {"agree": 30, "disagree": 4, "too_close_to_tell": 2}, "mean_difference": -0.0833, "mean_absolute_difference_as_percent_of_the_mean_size": 31.0, "mean_absolute_difference_in_changes_between_members_as_percent_of_their_mean_size": 23.5}, "RPBE against r²SCAN+rVV10": {"on_each_member's_sign": {"agree": 6, "disagree": 2, "too_close_to_tell": 1}, "on_each_pair's_order": {"agree": 27, "disagree": 6, "too_close_to_tell": 3}, "mean_difference": 0.31, "mean_absolute_difference_as_percent_of_the_mean_size": 109.4, "mean_absolute_difference_in_changes_between_members_as_percent_of_their_mean_size": 41.3}}}, {"quantity": "the adsorption energy, in eV", "methods_and_checks": ["Plane-wave PAW DFT on slabs in the DFT code, with no zero-point terms. A learned potential proposed the structures, r²SCAN+rVV10 converged them, and any other method is a single point on those. This sort of step hasn't been checked against measurements. Where 17 saddles from the same search were set against experiments, mostly for small molecules on silicon and metals, r²SCAN+rVV10's energy from the gas was off by 0.38 eV on average (70% of their mean size), and too low in 16. In a related check of 14 measured bonds of H, O, Cl and I atoms to metals, r²SCAN+rVV10 overbound by a mean 12% (28% in the four with a halogen), where RPBE erred by 5%. RPBE has no dispersion term, so can put a state that dispersion binds, as it does a large adsorbed molecule, far too high. The methods' agreement is therefore also counted without it."], "members": [{"member": "CCl₄", "note": "Its own record lists a doubt.", "r²SCAN+rVV10": -0.37, "rev-vdW-DF2": -0.37, "RPBE": 0.17}, {"member": "CF₄", "note": "Its own record lists a doubt.", "r²SCAN+rVV10": -0.16, "rev-vdW-DF2": -0.13, "RPBE": 0.07}, {"member": "CH₃Cl", "r²SCAN+rVV10": -0.26, "rev-vdW-DF2": -0.26, "RPBE": 0.09}, {"member": "CH₃F", "r²SCAN+rVV10": -0.2, "rev-vdW-DF2": -0.18, "RPBE": 0.08}, {"member": "HBr", "r²SCAN+rVV10": -0.22, "rev-vdW-DF2": -0.23, "RPBE": 0.0}, {"member": "HCl", "r²SCAN+rVV10": -0.18, "rev-vdW-DF2": -0.19, "RPBE": 0.0}, {"member": "HF", "r²SCAN+rVV10": -0.17, "rev-vdW-DF2": -0.15, "RPBE": -0.05}, {"member": "NF₃", "r²SCAN+rVV10": -0.12, "rev-vdW-DF2": -0.11, "RPBE": 0.05}, {"member": "SF₆", "note": "Its own record lists a doubt.", "r²SCAN+rVV10": -0.19, "rev-vdW-DF2": -0.18, "RPBE": 0.06}], "agreement": {"margin": 0.03, "all methods but RPBE": {"on_each_member's_sign": {"agree": 9, "disagree": 0}, "on_each_pair's_order": {"agree": 23, "disagree": 0, "too_close_to_tell": 13}}, "all methods": {"on_each_member's_sign": {"agree": 1, "disagree": 6, "too_close_to_tell": 2}, "on_each_pair's_order": {"agree": 4, "disagree": 14, "too_close_to_tell": 18}}, "rev-vdW-DF2 against r²SCAN+rVV10": {"on_each_member's_sign": {"agree": 9, "disagree": 0}, "on_each_pair's_order": {"agree": 23, "disagree": 0, "too_close_to_tell": 13}, "mean_difference": 0.00778, "mean_absolute_difference_as_percent_of_the_mean_size": 5.9, "mean_absolute_difference_in_changes_between_members_as_percent_of_their_mean_size": 21.1}, "RPBE against r²SCAN+rVV10": {"on_each_member's_sign": {"agree": 1, "disagree": 6, "too_close_to_tell": 2}, "on_each_pair's_order": {"agree": 4, "disagree": 13, "too_close_to_tell": 19}, "mean_difference": 0.26, "mean_absolute_difference_as_percent_of_the_mean_size": 125.1, "mean_absolute_difference_in_changes_between_members_as_percent_of_their_mean_size": 172.5}}}, {"quantity": "the reaction energy, in eV", "methods_and_checks": ["Plane-wave PAW DFT on slabs in the DFT code, with no zero-point terms. A learned potential proposed the structures, r²SCAN+rVV10 converged them, and any other method is a single point on those. This sort of step hasn't been checked against measurements. Where 17 saddles from the same search were set against experiments, mostly for small molecules on silicon and metals, r²SCAN+rVV10's energy from the gas was off by 0.38 eV on average (70% of their mean size), and too low in 16. In a related check of 14 measured bonds of H, O, Cl and I atoms to metals, r²SCAN+rVV10 overbound by a mean 12% (28% in the four with a halogen), where RPBE erred by 5%. RPBE has no dispersion term, so can put a state that dispersion binds, as it does a large adsorbed molecule, far too high. The methods' agreement is therefore also counted without it. A member's note names its product. In a plain one just one of the gas's bonds has parted, no halogen has taken the site of one of the surface's anions, and no two of those have bonded. A product that has reacted further can lie far lower, and so doesn't compare with plain ones."], "members": [{"member": "CCl₄", "note": "Its own record lists a doubt. Its path ends as CCl₃ (near the surface, with no covalent bond to it) + Cl (on 1 Al). It's to the lowest product found, which is at another bond or site than the path. The path's own is -1.12 eV in r²SCAN+rVV10. The lowest product found with no other bond of the gas parted is CCl₃ (on 1 Al) + Cl (on 1 Al).", "r²SCAN+rVV10": -2.68, "rev-vdW-DF2": -2.68, "RPBE": -1.72}, {"member": "CF₄", "note": "Its own record lists a doubt. Its path ends as CF₂ (on 1 Al) + 2 F (each on 1 Al). That has reacted further, for -1.81 eV in r²SCAN+rVV10, and the value is to the lowest product found that hasn't. The lowest product found with no other bond of the gas parted is CF₃ (on 1 Al) + F (on 1 Al).", "r²SCAN+rVV10": -1.47, "rev-vdW-DF2": -1.59, "RPBE": -1.05}, {"member": "CH₃Cl", "note": "Its path ends as CH₃ (on 1 Al) + Cl (on 1 Al).", "r²SCAN+rVV10": -1.74, "rev-vdW-DF2": -1.75, "RPBE": -1.22}, {"member": "CH₃F", "note": "Its path ends as CH₃ (on 1 Al) + F (on 1 Al).", "r²SCAN+rVV10": -2.05, "rev-vdW-DF2": -2.01, "RPBE": -1.52}, {"member": "ClF₃", "note": "Its own record lists a doubt. The value isn't for a plain product, since three of the gas's bonds have parted. A separate search gave no usable product with just one of the gas's bonds parted. Its path ends as Cl (on 1 Al) + 2 F (each on 1 Al) + F (on 2 Al). It's to the lowest product found, which is at another bond or site than the path. The path's own is -12.34 eV in r²SCAN+rVV10. The lowest product found with the same fragments as the path's end is Cl (on 1 Al) + 3 F (each on 2 Al).", "r²SCAN+rVV10": -12.94, "rev-vdW-DF2": -12.26, "RPBE": -11.24}, {"member": "Cl₂", "note": "Its path ends as 2 Cl (each on 1 Al).", "r²SCAN+rVV10": -4.59, "rev-vdW-DF2": -4.4, "RPBE": -3.86}, {"member": "HBr", "note": "Its path ends as Br (on 1 Al) + H (on 3 Al).", "r²SCAN+rVV10": -1.25, "rev-vdW-DF2": -1.22, "RPBE": -0.74}, {"member": "HCl", "note": "Its path ends as Cl (on 1 Al) + H (on 3 Al).", "r²SCAN+rVV10": -1.15, "rev-vdW-DF2": -1.12, "RPBE": -0.67}, {"member": "HF", "note": "Its path ends as F (on 1 Al) + H (on 3 Al).", "r²SCAN+rVV10": -1.27, "rev-vdW-DF2": -1.21, "RPBE": -0.83}, {"member": "NF₃", "note": "Its path ends as F (on 1 Al) + NF₂ (on 2 Al).", "r²SCAN+rVV10": -3.97, "rev-vdW-DF2": -3.94, "RPBE": -3.23}, {"member": "SF₆", "note": "Its own record lists a doubt. The value isn't for a plain product, since three of the gas's bonds have parted. A separate search gave no usable product with just one of the gas's bonds parted. Its path ends as 3 F (each on 1 Al) + SF₃ (near the surface, with no covalent bond to it), where the SF₃ is held as a cation, with a Bader charge of +0.7. It's to the lowest product found, which is at another bond or site than the path. The path's own is -4.69 eV in r²SCAN+rVV10. The lowest product found with the same fragments as the path's end is 3 F (each on 1 Al) + SF₃ (on 3 Al). DFT also met a lower product, in which more of the gas's bonds have parted, for a reaction energy of -14.21 eV in r²SCAN+rVV10.", "r²SCAN+rVV10": -5.35, "rev-vdW-DF2": -5.81, "RPBE": -5.04}, {"member": "XeF₂", "note": "Its path ends as F (on 1 Al) + XeF (on 1 Al).", "r²SCAN+rVV10": -3.27, "rev-vdW-DF2": -3.18, "RPBE": -2.68}], "agreement": {"margin": 0.03, "all methods but RPBE": {"on_each_member's_sign": {"agree": 12, "disagree": 0}, "on_each_pair's_order": {"agree": 65, "disagree": 0, "too_close_to_tell": 1}}, "all methods": {"on_each_member's_sign": {"agree": 12, "disagree": 0}, "on_each_pair's_order": {"agree": 65, "disagree": 0, "too_close_to_tell": 1}}, "rev-vdW-DF2 against r²SCAN+rVV10": {"on_each_member's_sign": {"agree": 12, "disagree": 0}, "on_each_pair's_order": {"agree": 65, "disagree": 0, "too_close_to_tell": 1}, "mean_difference": 0.0467, "mean_absolute_difference_as_percent_of_the_mean_size": 4.2, "mean_absolute_difference_in_changes_between_members_as_percent_of_their_mean_size": 7.9}, "RPBE against r²SCAN+rVV10": {"on_each_member's_sign": {"agree": 12, "disagree": 0}, "on_each_pair's_order": {"agree": 65, "disagree": 0, "too_close_to_tell": 1}, "mean_difference": 0.661, "mean_absolute_difference_as_percent_of_the_mean_size": 19.0, "mean_absolute_difference_in_changes_between_members_as_percent_of_their_mean_size": 11.4}}}]}